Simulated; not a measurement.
{"formula": "HoTl3", "space_group": "Pm-3m", "property": "Bader charges", "method": {"name": "r²SCAN, with Bader's analysis of the density", "program": "our DFT code", "known_error": "In our tests on ten compounds of lanthanides with 4f in the core, our DFT code's charge on the lanthanide was 0.03 to 0.08 e higher than VASP's, and no other element's differed by more."}, "notes": ["A Bader charge is not an oxidation state: in a salt it's usually smaller, and in an alloy it also counts how the atoms share the space.", "Our own script averages the atoms' charges, and gives any maximum of the density on a bond between two like atoms of a non-metal or metalloid to those atoms.", "Electrons between the atoms, as in an electride, count as an atom's unless the density has a maximum there.", "The values leave out spin–orbit coupling.", "The remaining notes are on the crystal's structure and ground state.", "Ho is calculated as trivalent, with its 4f electrons held in the core, so their moment and levels are left out. Its PAW file is pslibrary's, regenerated with an added f projector that was set by agreement with VASP.", "The ground state's values with spin–orbit coupling are our DFT code's without it, plus the changes that VASP finds in r²SCAN, since our DFT code can't add it with our PAW files that hold 4f electrons in the core."], "caution": "The crystal's structure or ground state is in some doubt; see the notes after the results.", "structure": {"cell": {"a": 4.709}, "sites": [["Ho", "1a", 0, 0, 0], ["Tl", "3c", 0, 0.5, 0.5]], "relaxed_in": "r²SCAN", "starting_structure": "a measured one from the Crystallography Open Database"}, "values": {"mean_charges_e": {"Ho": 1.48, "Tl": -0.49}, "mean_basin_volumes_Å3": {"Ho": 18.8, "Tl": 28.5}}, "ground_state": {"method": "r²SCAN", "program": "our DFT code", "energy_above_hull_meV_per_atom": 0, "magnetic_order_without_4f_moments": "none"}, "notes_on_the_results": {"notes": ["The remaining notes are on the crystal's structure and ground state.", "Learned potentials relaxed some other structures of this formula and put them higher, and DFT didn't calculate them, so one may still be lower."]}, "run_times": {"this_property": ["Our DFT code, r²SCAN single point with Bader charges (4 atoms, 2,048 k-points): 9 s on 4 vCPUs (AMD EPYC)."]}}